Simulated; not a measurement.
{"formula": "Pd8Au2Ge", "space_group": "C2/m", "property": "Bader charges", "method": {"name": "r²SCAN, with Bader's analysis of the density", "program": "our DFT code", "known_error": "In our tests on over 100 crystals, our DFT code's and VASP's mean charges of an element differed by 0.01 e in the median, and by about 0.3 e at most, in perchlorates, where our DFT code's match a calculation with all the electrons."}, "notes": ["Sites are numbered by element in the order of the structure's list, and are given only where an element's atoms differ by 0.05 e or more.", "A Bader charge is not an oxidation state: in a salt it's usually smaller, and in an alloy it also counts how the atoms share the space.", "Our own script averages the atoms' charges, and gives any maximum of the density on a bond between two like atoms of a non-metal or metalloid to those atoms.", "Electrons between the atoms, as in an electride, count as an atom's unless the density has a maximum there.", "The values leave out spin–orbit coupling."], "values": {"mean_charges_e": {"Pd": -0.04, "Au": -0.15, "Ge": 0.61}, "charges_of_unlike_sites_e": {"Pd1": -0.04, "Pd2": -0.05, "Pd3": 0.0, "Pd4": -0.08}, "mean_basin_volumes_Å3": {"Pd": 15.2, "Au": 17.5, "Ge": 12.5}}, "structure": {"cell": {"a": 14.199, "b": 4.22, "c": 5.734, "beta": 99.43}, "sites": [["Pd", "4i", 0.0875, 0, 0.4275], ["Pd", "4i", 0.1645, 0, 0.9041], ["Pd", "4i", 0.3512, 0, 0.8184], ["Pd", "4i", 0.465, 0, 0.2543], ["Au", "4i", 0.2789, 0, 0.3514], ["Ge", "2a", 0, 0, 0]], "relaxed_in": "r²SCAN", "starting_structure": "a calculated one from the Alexandria database"}, "ground_state": {"method": "r²SCAN", "program": "our DFT code", "energy_above_hull_meV_per_atom": 25, "magnetic_order": "none"}, "run_times": {"this_property": ["Our DFT code, r²SCAN single point with Bader charges (11 atoms, 576 k-points): 21 s on 16 vCPUs (AMD EPYC)."]}}